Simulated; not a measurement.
{"formula": "Mg5Si2O8F2", "space_group": "P2_1/c", "property": "phonon spectrum", "method": {"name": "harmonic phonons by finite displacements in r²SCAN", "program": "The DFT code for the forces and phonopy 4.13 for the interpolation, with our own scripts for the force constants and sums", "known_error": "In our tests of r²SCAN on insulators without moments, the highest optical frequency at Γ, without any longitudinal shift, was typically 1.3% from the measured one (91 crystals) and the entropy at 298 K 1.2% (62), with nine in ten within about 6 and 4%, but one soft polar mode was 30% too low."}, "notes": ["The force constants are from frozen waves at 12 distinct wavevectors, on a superlattice that is at least 15 Å across.", "The LO–TO splitting is from Born charges and ε∞ found by perturbation theory with r²SCAN.", "The optical frequencies at Γ are without the shift of the longitudinal modes.", "The sums over the modes are given whether or not the crystal survives to each temperature, and leave out anharmonicity and thermal expansion.", "An instability between the calculated wavevectors could be missed, as could a weak one to a uniform strain.", "The Debye temperature is that of a Debye spectrum with the same mean frequency, and can lie far from the usual one, which rests on the sound waves.", "The dispersion's lines are in the reciprocal axes of the conventional cell, and run from Γ up to the wave that doubles the primitive cell. A point with * is interpolated, which is least sure for the lowest branches, and can make a real mode imaginary. At ζ = 0 the longitudinal modes have their shift for that direction. Only the lowest and the highest modes are listed, and … stands for the rest.", "Wavevectors q are in the reciprocal axes of the conventional cell.", "The remaining notes are on the crystal's structure and ground state.", "The gap in r²SCAN is typically 20 to 30% too narrow, by our tests."], "values": {"has_imaginary_modes": false, "highest_frequency_cm-1": 1065, "optical_frequencies_at_gamma_cm-1": [153, 156, 156, 162, 175, 181, 185, 194, 198, 201, 214, 218, 222, 224, 226, 234, 235, 247, 253, 260, 265, 266, 270, 277, 281, 286, 288, 299, 301, 303, 306, 309, 321, 324, 326, 332, 336, 336, 340, 347, 351, 356, 366, 369, 371, 380, 381, 385, 387, 390, 391, 392, 401, 402, 407, 416, 420, 421, 424, 428, 439, 449, 455, 458, 460, 473, 475, 477, 480, 484, 498, 538, 544, 548, 550, 564, 567, 578, 582, 610, 610, 637, 639, 845, 847, 849, 857, 874, 875, 880, 900, 927, 934, 942, 959, 974, 976, 984, 989], "highest_longitudinal_frequency_at_gamma_cm-1": 1065, "frequencies_at_zone_boundary_cm-1": {"q = (0, 0, 1/2)": [80, 80, 86, 86, 132, 132, 164, 164, 187, 187, 200, 200, 206, 206, 218, 218, 234, 234, 246, 246, 248, 248, 262, 262, 272, 272, 277, 277, 286, 286, 294, 294, 304, 304, 310, 310, 324, 324, 336, 336, 343, 343, 350, 350, 358, 358, 375, 375, 381, 381, 390, 390, 397, 397, 404, 404, 411, 411, 417, 417, 426, 426, 436, 436, 448, 448, 468, 468, 478, 478, 482, 482, 501, 501, 544, 544, 550, 550, 578, 578, 582, 582, 611, 611, 637, 637, 847, 847, 854, 854, 874, 874, 912, 912, 936, 936, 968, 968, 976, 976, 988, 988], "q = (1/2, 0, 0)": [94, 107, 110, 115, 124, 137, 167, 170, 177, 178, 189, 190, 199, 199, 204, 217, 219, 225, 235, 247, 251, 254, 255, 265, 270, 271, 273, 282, 292, 299, 299, 300, 303, 312, 312, 314, 318, 333, 335, 337, 340, 344, 350, 353, 353, 358, 366, 367, 375, 385, 386, 390, 392, 398, 400, 408, 409, 413, 422, 430, 430, 435, 440, 442, 444, 446, 462, 464, 472, 479, 480, 491, 495, 512, 534, 542, 552, 560, 565, 567, 580, 593, 622, 623, 628, 629, 847, 847, 851, 854, 876, 877, 888, 897, 941, 949, 971, 971, 978, 982, 983, 991], "q = (1/2, 0, 1/2)": [108, 108, 111, 111, 136, 136, 158, 158, 166, 166, 198, 198, 199, 199, 223, 223, 231, 231, 238, 238, 249, 249, 253, 253, 262, 262, 275, 275, 296, 296, 297, 297, 308, 308, 321, 321, 324, 324, 340, 340, 344, 344, 355, 355, 360, 360, 367, 367, 377, 377, 382, 382, 393, 393, 401, 401, 412, 412, 426, 426, 429, 429, 440, 440, 460, 460, 462, 462, 478, 478, 487, 487, 496, 496, 542, 542, 549, 549, 568, 568, 585, 585, 622, 622, 629, 629, 849, 849, 850, 850, 876, 876, 895, 895, 948, 948, 969, 969, 980, 980, 985, 985], "q = (0, 1/2, 1/2)": [153, 153, 171, 171, 173, 173, 181, 181, 182, 182, 188, 188, 209, 209, 214, 214, 230, 230, 232, 232, 249, 249, 257, 257, 259, 259, 264, 264, 284, 284, 285, 285, 294, 294, 309, 309, 309, 309, 330, 330, 333, 333, 334, 334, 360, 360, 364, 364, 364, 364, 367, 367, 383, 383, 390, 390, 398, 398, 420, 420, 426, 426, 440, 440, 463, 463, 481, 481, 496, 496, 512, 512, 514, 514, 527, 527, 547, 547, 550, 550, 565, 565, 611, 611, 630, 630, 860, 860, 861, 861, 893, 893, 899, 899, 906, 906, 914, 914, 1018, 1018, 1042, 1042], "q = (0, 1/2, 0)": [156, 156, 157, 157, 170, 170, 183, 183, 190, 190, 197, 197, 205, 205, 210, 210, 227, 227, 238, 238, 239, 239, 254, 254, 257, 257, 274, 274, 277, 277, 286, 286, 295, 295, 309, 309, 315, 315, 325, 325, 333, 333, 346, 346, 352, 352, 364, 364, 365, 365, 371, 371, 376, 376, 393, 393, 398, 398, 413, 413, 429, 429, 439, 439, 469, 469, 485, 485, 492, 492, 505, 505, 515, 515, 534, 534, 541, 541, 558, 558, 560, 560, 605, 605, 637, 637, 858, 858, 863, 863, 881, 881, 904, 904, 910, 910, 916, 916, 1015, 1015, 1045, 1045], "q = (1/2, 1/2, 0)": [156, 156, 168, 168, 170, 170, 183, 183, 192, 192, 197, 197, 201, 201, 214, 214, 217, 217, 221, 221, 232, 232, 256, 256, 259, 259, 277, 277, 286, 286, 291, 291, 301, 301, 302, 302, 311, 311, 325, 325, 332, 332, 341, 341, 359, 359, 363, 363, 365, 365, 373, 373, 386, 386, 392, 392, 401, 401, 419, 419, 424, 424, 439, 439, 463, 463, 481, 481, 491, 491, 510, 510, 526, 526, 538, 538, 540, 540, 547, 547, 562, 562, 609, 609, 622, 622, 858, 858, 861, 861, 883, 883, 907, 907, 911, 911, 917, 917, 1019, 1019, 1036, 1036], "q = (1/2, 1/2, 1/2)": [161, 161, 163, 163, 172, 172, 179, 179, 191, 191, 191, 191, 203, 203, 209, 209, 218, 218, 226, 226, 235, 235, 254, 254, 267, 267, 272, 272, 283, 283, 288, 288, 292, 292, 315, 315, 318, 318, 328, 328, 336, 336, 342, 342, 361, 361, 363, 363, 364, 364, 377, 377, 381, 381, 382, 382, 398, 398, 422, 422, 423, 423, 432, 432, 459, 459, 492, 492, 496, 496, 504, 504, 523, 523, 532, 532, 540, 540, 553, 553, 561, 561, 609, 609, 624, 624, 860, 860, 861, 861, 894, 894, 898, 898, 910, 910, 915, 915, 1018, 1018, 1038, 1038]}, "dispersion_cm-1": {"(ζ, 0, 0)": {"ζ = 0": [0, 0, 0, 153, 156, 156, 163, 175, 181, 185, 194, 200, 201, 214, 221, 222, 224, "…", 974, 976, 984, 985, 991], "ζ = 1/4*": [51, 57, 92, 135, 142, 149, 157, 167, 174, 183, 195, 197, 203, 208, 215, "…", 972, 977, 983, 984, 991], "ζ = 1/2": [94, 107, 110, 115, 124, 137, 167, 170, 177, 178, 189, 190, 199, 199, 204, "…", 971, 978, 982, 983, 991]}, "(0, ζ, 0)": {"ζ = 0": [0, 0, 0, 156, 156, 156, 161, 175, 181, 185, 195, 199, 201, 214, 218, 222, 224, "…", 959, 974, 984, 989, 1065], "ζ = 1/4": [83, 87, 151, 161, 162, 165, 172, 181, 189, 189, 195, 197, 198, 213, 214, "…", 938, 998, 1001, 1015, 1061], "ζ = 1/2": [156, 156, 157, 157, 170, 170, 183, 183, 190, 190, 197, 197, 205, 205, 210, 210, 227, 227, 238, 238, 239, 239, 254, 254, 257, 257, 274, 274, 277, 277, "…", 904, 904, 910, 910, 916, 916, 1015, 1015, 1045, 1045]}, "(0, 0, ζ)": {"ζ = 0": [0, 0, 0, 153, 156, 156, 161, 175, 181, 185, 194, 200, 201, 214, 218, 222, 224, "…", 974, 975, 976, 984, 992], "ζ = 1/4*": [41, 42, 68, 122, 123, 162, 171, 179, 186, 189, 193, 198, 200, 208, 212, "…", 972, 976, 976, 985, 991], "ζ = 1/2": [80, 80, 86, 86, 132, 132, 164, 164, 187, 187, 200, 200, 206, 206, 218, 218, 234, 234, 246, 246, 248, 248, 262, 262, 272, 272, 277, 277, 286, 286, "…", 912, 912, 936, 936, 968, 968, 976, 976, 988, 988]}}, "density_of_states": {"bin_width_cm-1": 100, "percent_of_modes": [1, 11, 20, 23, 16, 10, 4, 0, 7, 6, 3]}, "mean_frequency_cm-1": 444, "mean_frequency_by_element_cm-1": {"Mg": 329, "Si": 601, "O": 511, "F": 300}, "debye_temperature_of_the_mean_frequency_K": 851, "widest_gap_cm-1": 185, "branch_groups": [{"branches": 82, "range_cm-1": [0, 593], "kinetic_energy_percent": {"O": 42, "Mg": 36, "F": 15}}, {"branches": 4, "range_cm-1": [605, 660], "kinetic_energy_percent": {"O": 76, "Si": 14}}, {"branches": 4, "range_cm-1": [845, 865], "kinetic_energy_percent": {"O": 96}}, {"branches": 12, "range_cm-1": [873, 1065], "kinetic_energy_percent": {"O": 57, "Si": 42}}], "zero_point_energy_meV_per_atom": 82.5, "vibrational_free_energy_meV_per_atom": {"50 K": 82, "100 K": 82, "200 K": 77, "298 K": 65, "600 K": -3, "1000 K": -148}, "vibrational_entropy_J_per_K_mol_atoms": {"50 K": 0.3, "100 K": 2.1, "200 K": 8.3, "298 K": 14.3, "600 K": 28.4, "1000 K": 40.3}, "isochoric_heat_capacity_J_per_K_mol_atoms": {"50 K": 1.0, "100 K": 5.1, "200 K": 12.9, "298 K": 17.3, "600 K": 22.3, "1000 K": 23.9}, "isochoric_specific_heat_at_298_K_J_per_g_K": 0.855, "mean_on_site_force_constant_N_per_m": {"Mg": 175, "Si": 771, "O": 305, "F": 114}, "rms_displacement_along_one_axis_at_298_K_Å": {"Mg": 0.072, "Si": 0.059, "O": 0.072, "F": 0.086}, "rms_displacement_along_one_axis_at_0_K_Å": {"Mg": 0.05, "Si": 0.04, "O": 0.052, "F": 0.059}, "rms_displacement_by_axis_at_298_K_Å": {"Mg": {"a": 0.072, "b": 0.072, "c": 0.072}, "Si": {"a": 0.062, "b": 0.053, "c": 0.063}, "O": {"a": 0.073, "b": 0.067, "c": 0.075}, "F": {"a": 0.087, "b": 0.088, "c": 0.081}}}, "structure": {"cell": {"a": 7.784, "b": 4.726, "c": 10.232, "beta": 109.22}, "sites": [["Mg", "2a", 0, 0, 0], ["Mg", "4e", 0.1983, 0.0077, 0.3282], ["Mg", "4e", 0.4202, 0.0077, 0.1128], ["Si", "4e", 0.2041, 0.5768, 0.1443], ["O", "4e", 0.026, 0.725, 0.1678], ["O", "4e", 0.2066, 0.2353, 0.1453], ["O", "4e", 0.2079, 0.7218, 0.9991], ["O", "4e", 0.3762, 0.731, 0.2604], ["F", "4e", 0.3944, 0.2235, 0.9399]], "relaxed_in": "r²SCAN", "starting_structure": "a measured one from the Crystallography Open Database"}, "ground_state": {"method": "r²SCAN", "program": "dft", "energy_above_hull_meV_per_atom": 0, "magnetic_order": "none"}, "notes_on_the_results": {"notes": ["The zone's boundary is listed only where a wave doubles the cell. The softest mode there has 38% of its kinetic energy on Mg, 35% on O, 16% on Si and 10% on F."]}, "run_times": {"this_property": ["r²SCAN single point, 241 runs: from 12 s (34 atoms, 64 k-points) to 85 s (68 atoms, 32 k-points) on 16 vCPUs, summing to 2.6 h.", "r²SCAN single point, 104 runs (136 atoms, 16 k-points): 59 s to 1.7 min each on 16 vCPUs (AMD EPYC), summing to 2.1 h.", "r²SCAN DFPT permittivity and Born charges with their ground state (34 atoms, 32 k-points, further k-points of its own for the field's response): 28 s on 16 vCPUs (AMD EPYC).", "phonopy, phonon spectrum and thermal properties from given force constants (34 atoms): 12 s on 4 vCPUs (AMD EPYC).", "phonopy, phonon density of states from given force constants (34 atoms): 5 s on 4 vCPUs (AMD EPYC).", "phonopy, phonon dispersion from given force constants (34 atoms): 2 s on 4 vCPUs (AMD EPYC).", "Together these used 75 vCPU-hours."]}}